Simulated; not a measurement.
{"formula": "ZnMn2O8", "space_group": "P-3", "property": "one free layer's structure and bands, and the energy to peel it off the crystal", "method": {"name": "r²SCAN+rVV10, with HSE06 for the gap that is marked so", "program": "dft", "known_error": "In our tests its exfoliation energies lay within the wide scatter of measurements for three crystals and 35% under the one measurement for a fourth, the gaps of 11 monolayers were on average a fifth narrower than tunnelling spectra give on a substrate (which itself narrows them), and the ionisation energies of three dichalcogenides were within 0.15 eV of the usual values on a substrate, so that with the narrow gaps their affinities came out 0.4 to 0.6 eV too large, while wide-gap BN's ionisation energy was 1.5 eV too small. Those tests were all without HSE06."}, "notes": ["Here k is in the reciprocal vectors of the layer's cell.", "The layer's values leave out spin–orbit coupling.", "The shortest contact between the crystal's layers is O–O.", "The layer was relaxed with about 14 Å of vacuum between its images, keeping its symmetry, and wasn't tested for distortions or unstable vibrations. Its cell is converged to about 0.3% by its stress, with any steps made between relaxations in fixed cells.", "The space group and the ground state are the bulk crystal's, as are the sizes of the errors in the later notes, though their warnings about the method hold for the layer too.", "The remaining notes are on the crystal's structure and ground state.", "The gap of an oxide of Zn, Cd, In or tetravalent Sn in r²SCAN+rVV10 is often half the real one."], "caution": "Some of these results are doubtful; see the notes after them.", "structure": {"free_layer": {"layer_group_in_its_standard_setting": "p-3", "cell": {"a": 4.951, "b": 4.951, "gamma": 120.0}, "columns": ["element", "x", "y", "height_Å"], "atoms": [["Zn", 0.0, 0.0, 0.0], ["Mn", 0.3333, 0.6667, -1.743], ["Mn", 0.6667, 0.3333, 1.743], ["O", 0.3333, 0.6667, -3.3], ["O", 0.0394, 0.349, -1.2], ["O", 0.3095, 0.9606, -1.2], ["O", 0.651, 0.6905, -1.2], ["O", 0.349, 0.3095, 1.2], ["O", 0.6905, 0.0394, 1.2], ["O", 0.9606, 0.651, 1.2], ["O", 0.6667, 0.3333, 3.3]], "relaxed_in": "r²SCAN+rVV10"}, "bulk_crystal": {"cell": {"a": 4.976, "c": 6.825}, "sites": [["Zn", "1a", 0, 0, 0], ["Mn", "2d", "1/3", "2/3", 0.2538], ["O", "2d", "1/3", "2/3", 0.4828], ["O", "6g", 0.0425, 0.3495, 0.1747]], "relaxed_in": "r²SCAN+rVV10", "starting_structure": "a guess, made by putting other elements into another crystal's structure, and relaxing or resizing it with learned potentials"}}, "values": {"exfoliation_energy_meV_per_Å2": 18.0, "exfoliation_energy_meV_per_atom": 35, "layer_band_gap_eV": 1.91, "layer_gap_is_direct": null, "layer_least_direct_gap_eV": 1.98, "layer_least_direct_gap_at": "a point near k = (0.36, 0.25)", "layer_band_gap_hse06_eV": 2.93, "layer_ionisation_energy_eV": 8.88, "layer_electron_affinity_eV": 6.97, "layer_magnetic_order": "none", "layer_thickness_between_outermost_nuclei_Å": 6.6, "layer_strain_when_freed_percent": -0.5, "layer_spacing_in_the_crystal_Å": 6.82, "shortest_contact_between_layers_Å": 2.88}, "ground_state": {"method": "r²SCAN+rVV10", "program": "dft", "energy_above_hull_meV_per_atom": 240, "magnetic_order": "none"}, "notes_on_the_results": {"notes": ["The layer's gap comes out indirect, with its valence top at M and its conduction bottom at K, but by under 0.1 eV, too little for the method to settle.", "In HSE06, by the DFT code, at the same positions and without spin–orbit coupling, the layer's gap is 2.93 eV, direct or nearly so. The crystal's gap in HSE06 is 2.81 eV."]}, "run_times": {"this_property": ["r²SCAN+rVV10 single point, 7 runs (11 atoms): from 4 s to 11 s (both of those: 100 k-points) on 4 vCPUs (AMD EPYC), summing to 56 s.", "r²SCAN+rVV10 relaxation in a fixed cell, 3 runs (11 atoms, 25 k-points, cell with vacuum, 5 steps): 6 to 7 s each on 16 vCPUs (AMD EPYC), summing to 19 s.", "r²SCAN+rVV10 single point with band energies, 2 runs (11 atoms, 25 k-points, cell with vacuum): 7 s (bands at 41 k-points) and 8 s (bands at 46 k-points) on 16 vCPUs (AMD EPYC).", "r²SCAN+rVV10 single point with band energies (11 atoms, 25 k-points, bands at 19 k-points, cell with vacuum): 12 s on 4 vCPUs (AMD EPYC).", "HSE06 single point with band energies, 2 runs (11 atoms): 17 s (81 k-points, bands at 5 k-points) and 31 s (36 k-points, bands at 3 k-points, cell with vacuum) on 16 vCPUs (AMD EPYC).", "Together these used 26 vCPU-minutes."]}}